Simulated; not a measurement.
{"formula": "BaMg2Ag4Al", "space_group": "R-3m", "property": "electric field gradients and quadrupole couplings", "method": {"name": "r²SCAN", "program": "dft", "known_error": "In our tests on 74 crystals, 83 quadrupole couplings of various elements lay typically 10% from the measured ones, and within 25% four times in five, though small ones can be far off."}, "notes": ["The gradients are for atoms at rest. Vzz is the tensor's principal value of largest size. A coupling is the size of eQVzz/h, for the isotope's tabulated quadrupole moment Q (Stone, IAEA, INDC(NDS)-0833, 2021). A site's number counts its element's sites in the structure's order."], "caution": "Some of these results are doubtful; see the notes after them.", "structure": {"cell": {"a": 4.601, "c": 29.902}, "sites": [["Ba", "3a", 0, 0, 0], ["Mg", "6c", 0, 0, 0.2318], ["Ag", "6c", 0, 0, 0.1366], ["Ag", "6c", 0, 0, 0.4117], ["Al", "3b", 0, 0, 0.5]], "relaxed_in": "r²SCAN", "starting_structure": "a calculated one from the Alexandria database"}, "values": {"sites": {"Ba": {"Vzz_1e21_V_per_m2": -5.38, "asymmetry": 0.0, "isotope": "137Ba", "quadrupole_coupling_size_MHz": 30.7, "highest_NQR_line_MHz": 15.4}, "Mg": {"Vzz_1e21_V_per_m2": 0.71, "asymmetry": 0.0, "isotope": "25Mg", "quadrupole_coupling_size_MHz": 3.42, "highest_NQR_line_MHz": 1.03}, "Ag1": {"Vzz_1e21_V_per_m2": 2.87, "asymmetry": 0.0}, "Ag2": {"Vzz_1e21_V_per_m2": -0.64, "asymmetry": 0.0}, "Al": {"Vzz_1e21_V_per_m2": 0.22, "asymmetry": 0.0, "Vzz_axis": "along c (towards a neighbouring Ag)", "isotope": "27Al", "quadrupole_coupling_size_MHz": 0.763, "highest_NQR_line_MHz": 0.229}}}, "ground_state": {"method": "r²SCAN", "program": "dft", "energy_above_hull_meV_per_atom": 111, "magnetic_order": "none"}, "notes_on_the_results": {"notes": ["At Al, a coarser mesh of k-points changes the gradient by 6%.", "By Löwdin's projections, Al's p orbital along the axis of Vzz holds 0.97 electrons, and the two across it 1.08 each on average. These counts move charge from anions to cations, so they compare only between sites with like neighbours, and to about 0.03 electron. In our tests an imbalance of under 0.2 electron followed the gradient poorly.", "At Ba, Mg, Ag1 and Ag2, a coarser mesh of k-points may change the gradient by up to a quarter, or by 0.04 × 10²¹ V/m² where it is small."]}, "run_times": {"this_property": ["r²SCAN single point with electric field gradients, 2 runs (8 atoms): 9 s (1,323 k-points) and 14 s (2,700 k-points) on 16 vCPUs (AMD EPYC).", "r²SCAN single point (8 atoms, 578 k-points): 43 s on 4 vCPUs (Intel Xeon).", "Together these used 9.0 vCPU-minutes."]}}